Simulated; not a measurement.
{"formula": "LaRhPtSn2", "space_group": "P4/nmm", "property": "orbital make-up of the electronic states", "method": {"name": "r²SCAN, with Löwdin's projections of the states", "program": "our DFT code", "known_error": "In our tests on 61 crystals, our DFT code and VASP agreed within 0.05 eV on a centre and 1 point on a share nine times in ten, but another choice of orbitals often changes a share by 10 to 60% of itself, and typically moves a centre by 0.1 eV, or by 0.3 for an early metal's d and 0.7 for a metal's p."}, "notes": ["Our DFT code projects the states on free atoms' orbitals, made orthogonal by Löwdin's method, and our own script averages over energy, so counts and shares are approximate.", "A shell's centre is the mean energy of the middle 80% of its filled states, over all its element's atoms, and its marks are the means around their 10% and 90% points. Its count includes its share of the bonds, so a formally empty shell has one too.", "Energies are from the Fermi level, and states are counted down to −12 eV, or −17 for La 5d, Sn 5s and Sn 5p. A shell may have gaps between its marks, so its centre is a mean and needn't be a level. Weight in a distant band can pull a mark far out, and the centre too.", "Densities of states are of both spins, and are converged to about 5%, except beside narrow peaks and in dips. Those at the Fermi level are averaged over about 0.1 eV, so beside a steep edge they take in its tail.", "The rest of the states lies in shells that aren't named, such as most elements' outer s, or in no orbital, as between the atoms. Most metals' empty p shells aren't projected on, so their neighbours' counts and shares take in part of that weight.", "The d shell of La is wide enough to take in part of the neighbours' states, so its weight in the filled states and at the Fermi level can be too high.", "The f shell of La is empty in the free atom, so its count is mixed in from other states, and its weight in the filled states and at the Fermi level depends much on the projection.", "These states are calculated without spin–orbit coupling, which would split Pt 5d and Sn 5p."], "structure": {"origin_choice": 2, "cell": {"a": 4.514, "c": 10.904}, "sites": [["La", "2c", 0.25, 0.25, 0.2461], ["Rh", "2a", 0.75, 0.25, 0], ["Pt", "2c", 0.25, 0.25, 0.6343], ["Sn", "2b", 0.75, 0.25, 0.5], ["Sn", "2c", 0.25, 0.25, 0.876]], "relaxed_in": "r²SCAN", "starting_structure": "a calculated one from the Open Quantum Materials Database"}, "values": {"filled_shells": {"La 5d": {"electrons_per_atom": 2.0, "centre_eV": -2.51, "lower_mark_eV": -7.0, "upper_mark_eV": -0.4}, "La 4f": {"electrons_per_atom": 0.2, "centre_eV": -1.88, "lower_mark_eV": -4.7, "upper_mark_eV": -0.3}, "Rh 4d": {"electrons_per_atom": 8.4, "centre_eV": -2.54, "lower_mark_eV": -4.1, "upper_mark_eV": -1.4}, "Pt 5d": {"electrons_per_atom": 9.0, "centre_eV": -3.79, "lower_mark_eV": -5.3, "upper_mark_eV": -2.2}, "Sn 5s": {"electrons_per_atom": 1.3, "centre_eV": -8.02, "lower_mark_eV": -10.0, "upper_mark_eV": -2.9}, "Sn 5p": {"electrons_per_atom": 2.7, "centre_eV": -3.36, "lower_mark_eV": -6.3, "upper_mark_eV": -0.7}}, "states_at_the_fermi_level_per_eV_per_atom": 0.46, "mean_states_per_eV_per_atom_in_ranges_from_the_fermi_level": {"−1.5 to 0 eV": 0.51, "−0.3 to 0 eV": 0.39, "0 to 0.3 eV": 0.66, "0 to 1.5 eV": 0.52}, "shares_at_the_fermi_level_percent": {"La 5d": 29, "Sn 5p": 27, "Rh 4d": 26, "Pt 5d": 7, "La 4f": 3, "Sn 5s": 2, "the rest": 6}, "states_at_the_fermi_level_per_eV_per_atom_of_its_element": {"La 5d": 0.66, "La 4f": 0.071, "Rh 4d": 0.59, "Pt 5d": 0.17, "Sn 5s": 0.027, "Sn 5p": 0.3}}, "ground_state": {"method": "r²SCAN", "program": "our DFT code", "energy_above_hull_meV_per_atom": 0, "magnetic_order": "none"}, "notes_on_the_results": {"notes": ["Within 1.5 eV of the Fermi level the density of states, per eV and atom and averaged over about 0.1 eV, is highest (0.80) at the lower end of that range. Within 1.5 eV of the Fermi level it is lowest (0.32) at the upper end of that range.", "The remaining notes are on the crystal's structure and ground state.", "The crystal's relaxation began in space group P2_1/m with 10 atoms in the primitive cell, and ended within 0.03 Å of the higher symmetry of space group P4/nmm."]}, "run_times": {"this_property": ["Our DFT code, r²SCAN single point with density of states (10 atoms, 256 k-points, 1,350-point k-mesh for the density of states): 40 s on 16 vCPUs (AMD EPYC)."]}}